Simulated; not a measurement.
{"formula": "Ni6Pt2Sb", "space_group": "P-1", "property": "electric field gradients and quadrupole couplings", "method": {"name": "r²SCAN", "program": "our DFT code", "known_error": "These runs use our DFT code's usual PAW data, as the ground state did."}, "notes": ["The gradients are for atoms at rest. Vzz is the tensor's principal value of largest size. A coupling is the size of eQVzz/h, for the isotope's tabulated quadrupole moment Q (Stone, IAEA, INDC(NDS)-0833, 2021). A site's number counts its element's sites in the structure's order.", "Spin–orbit coupling is left out, which can move the gradients at and beside Pt and Sb. In our tests it moved some heavy elements' by next to nothing, and Bi's in Bi₂Se₃ by over half.", "We haven't compared a gradient at Pt with measurement, so the known error doesn't cover it.", "The gradients are those of the magnetic state, whose order, uneven filling of the orbitals or slight distortion can give a site a gradient or an asymmetry that the structure's symmetry forbids. Where it makes a site's atoms differ, the largest is given. An NQR line leaves out the hyperfine field of that order, which would split it.", "The remaining notes are on the crystal's structure and ground state.", "r²SCAN can give a metal moments that are too large, or that the real one lacks, and can choose the wrong order."], "caution": "Some of these results are doubtful; see the notes after them.", "values": {"sites": {"Ni1": {"Vzz_1e21_V_per_m2": 1.01, "asymmetry": 0.96, "isotope": "61Ni", "quadrupole_coupling_size_MHz": 3.95, "highest_NQR_line_MHz": 2.26}, "Ni2": {"Vzz_1e21_V_per_m2": -1.57, "asymmetry": 1.0, "isotope": "61Ni", "quadrupole_coupling_size_MHz": 6.15, "highest_NQR_line_MHz": 3.55}, "Ni3": {"Vzz_1e21_V_per_m2": 1.33, "asymmetry": 0.6, "isotope": "61Ni", "quadrupole_coupling_size_MHz": 5.22, "highest_NQR_line_MHz": 2.76}, "Pt": {"Vzz_1e21_V_per_m2": 7.52, "asymmetry": 0.5, "Vzz_axis": "at 79° to its shortest bond (to Ni)"}, "Sb": {"Vzz_1e21_V_per_m2": -7.66, "asymmetry": 0.75, "isotope": "121Sb", "quadrupole_coupling_size_MHz": 101, "highest_NQR_line_MHz": 27.7}}}, "structure": {"cell": {"a": 4.489, "b": 4.51, "c": 6.946, "alpha": 72.16, "beta": 71.28, "gamma": 60.2}, "sites": [["Ni", "2i", 0.0999, 0.7823, 0.6653], ["Ni", "2i", 0.3296, 0.3281, 0.0009], ["Ni", "2i", 0.4464, 0.1124, 0.6641], ["Pt", "2i", 0.2415, 0.544, 0.3357], ["Sb", "1a", 0, 0, 0]], "relaxed_in": "r²SCAN", "starting_structure": "a calculated one from the Alexandria database"}, "ground_state": {"method": "r²SCAN", "program": "our DFT code", "energy_above_hull_meV_per_atom": 70, "magnetic_order": "ferromagnetic"}, "notes_on_the_results": {"notes": ["By Löwdin's projections in our DFT code, Pt's d orbitals hold 9.07 electrons, and dxy + dx²−y² − (dxz + dyz)/2 − dz² is 0.00, with z along the axis of Vzz. These counts move charge from anions to cations, so they compare only between sites with like neighbours, and to about 0.03 electron. A positive imbalance makes Vzz more positive, but uneven p orbitals, which aren't counted, often outweigh it.", "The gradient at Pt is what is left of large parts that cancel.", "The gradient at Ni1, Ni2 and Ni3 is less sure than the known error says. In our repeats of gradients over 0.3 × 10²¹ V/m² that passed our other checks, our DFT code's and VASP's sizes differed by over a quarter at 17 of 48 sites of Ni, against 4% of the sites of most other elements.", "At Ni1, Ni2, Ni3 and Sb, a coarser mesh of k-points may change the gradient by up to a quarter, or by 0.04 × 10²¹ V/m² where it is small.", "Where the asymmetry is near 1, Vzz's sign and axis say little."]}, "run_times": {"this_property": ["Our DFT code, r²SCAN single point with electric field gradients (9 atoms, 3,420 k-points, spin-polarised): 6.2 min on 60 vCPUs (Intel Xeon).", "Our DFT code, r²SCAN single point with electric field gradients on a coarser k-mesh as a check (9 atoms, 1,568 k-points, spin-polarised): 3.6 min on 16 vCPUs (Intel Xeon).", "Our DFT code, r²SCAN single point (9 atoms, 864 k-points, spin-polarised): 2.6 min on 16 vCPUs (Intel Xeon).", "Together these used 7.8 vCPU-hours."]}}